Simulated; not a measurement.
{"formula": "LaNi12B6", "space_group": "Cmc2_1", "property": "the elastic constants, and the bulk, shear and Young's moduli, in a hybrid", "method": {"name": "small strains in a hybrid, starting from the crystal as relaxed in HSEsol", "program": "dft", "run_in": "HSEsol", "in_general": "The crystal is strained slightly along each independent direction, in the hybrid that relaxed it and its own magnetic order. Each cell's atoms are relaxed on a coarse k-mesh, and r²SCAN's change of stress on a fine one corrects for that, except in a magnetic or correlated insulator, or where a strain nearly closes r²SCAN's gap. The moduli are Hill's means at 0 K. The DFT code relaxes the crystal and each strained cell's atoms, and gives the stresses. Our own scripts combine them and fit the constants.", "caveats": ["Those differ slightly, which adds to the error of any difference between the runs, and can by itself fail a check."]}, "caution": "Some of these results are doubtful; see the notes after them.", "values": {"bulk_modulus_in_GPa": null, "shear_modulus_in_GPa": null, "Young's_modulus_in_GPa": null}, "structure": {"cell": {"a": 9.436, "b": 7.28, "c": 10.895}, "sites": [["La", "4a", 0, 0.1682, -0.0003], ["Ni", "4a", 0, 0.22, 0.3999], ["Ni", "4a", 0, 0.4313, 0.5834], ["Ni", "8b", 0.1322, 0.012, 0.2424], ["Ni", "8b", 0.1324, 0.3302, 0.7637], ["Ni", "8b", 0.1325, 0.341, 0.225], ["Ni", "8b", 0.1821, 0.19, 0.5622], ["Ni", "8b", 0.1907, 0.4667, 0.4326], ["B", "4a", 0, 0.1681, 0.6661], ["B", "4a", 0, 0.4807, 0.3359], ["B", "8b", 0.2053, 0.192, 0.3763], ["B", "8b", 0.2124, 0.4661, 0.614]], "relaxed_in": "HSEsol", "starting_structure": "a measured one from the Crystallography Open Database"}, "notes_on_the_results": {"notes": ["There are no reliable elastic constants in HSEsol. A strained cell lies 1.1 meV per atom lower than it would if its stress were linear in the strain, so the stresses give no reliable elastic constants. That can happen where a strain lets an open shell's orbitals or spins settle into another state, or where the crystal is near an instability.", "A linear fit to the stresses all the same gives, in GPa, C₁₁ = 382, C₁₂ = 133, C₁₃ = 152, C₂₂ = 369, C₂₃ = 145, C₃₃ = 339, C₄₄ = 106, C₅₅ = 110, C₆₆ = 78.7 (atoms relaxed under strains of about 2%, x along a and y in the plane of a and b). Hill's mean of those gives a bulk modulus of 216 GPa and a shear modulus of 102 GPa. These numbers may be far off, and don't count as results."]}, "run_times": {"this_calculation": ["r²SCAN relaxation in a fixed cell for the elastic constants, 14 runs (38 atoms, 320 k-points, spin-polarised): from 24 min (6 steps) to 2.2 h (7 steps) on 16 vCPUs, summing to 16 h.", "HSEsol relaxation in a fixed cell for the elastic constants, 12 runs (38 atoms, 16 k-points, spin-polarised): from 21 min (5 steps) to 56 min (8 steps) on 32 vCPUs, summing to 7.1 h.", "r²SCAN single point for the elastic constants, 13 runs (38 atoms): from 22 s (18 k-points) to 81 s (16 k-points, spin-polarised) on 4 vCPUs, summing to 11 min.", "r²SCAN single point for the elastic constants, 4 runs (38 atoms, 18 k-points, spin-polarised): 15 to 27 s each on 16 vCPUs (AMD EPYC), summing to 83 s.", "r²SCAN single point for the elastic constants, 9 runs (38 atoms, 320 k-points): from 2.1 min to 66 min (spin-polarised) on 16 vCPUs, summing to 2.9 h.", "HSEsol single point for the elastic constants, 6 runs (38 atoms, 18 k-points): from 3.5 min to 23 min (spin-polarised) on 32 vCPUs, summing to 64 min.", "Together these used 561 vCPU-hours."]}}